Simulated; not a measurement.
{"formula": "LaYGaSi", "space_group": "Amm2", "property": "plasma frequency and Fermi velocity", "method": {"name": "r²SCAN", "program": "The DFT code and BoltzTraP2 26.3.1", "known_error": "In our tests on 28 metals, its plasma frequencies missed the measured ones by 13% in the median and were mostly too high, most of all in the magnets Fe and FeSn, at 1.7 and 2.6 times the measured."}, "notes": ["BoltzTraP2 interpolated the bands from 347 irreducible k-points. The sums over the Fermi surface are at 300 K, without spin–orbit coupling. The plasma frequency is Drude's, unscreened. All electrons are taken to have one mean free path λ, which isn't calculated. Correlations that make electrons heavier are left out.", "These are the figures of the magnetic order that is given, and can change much with that order."], "caution": "The crystal's structure or ground state is in some doubt; see the notes after the results.", "values": {"plasma_frequency_eV": 2.87, "rms_fermi_velocity_1e5_m_per_s": 3.93, "resistivity_times_mean_free_path_1e-16_ohm_m2": 25.1, "lowest_plasma_frequency_eV": 2.01, "highest_plasma_frequency_eV": 3.84, "resistivity_times_mean_free_path_along_best_axis_1e-16_ohm_m2": 15.6, "resistivity_times_mean_free_path_along_worst_axis_1e-16_ohm_m2": 42.0, "spin_polarisation_of_current_percent": 38}, "structure": {"cell": {"a": 4.038, "b": 4.435, "c": 11.164}, "sites": [["La", "2a", 0, 0, 0], ["Y", "2b", 0.5, 0, 0.2807], ["Ga", "2b", 0.5, 0, 0.5777], ["Si", "2a", 0, 0, 0.7174]], "relaxed_in": "r²SCAN", "starting_structure": "a calculated one from the Alexandria database"}, "ground_state": {"method": "r²SCAN", "program": "dft", "energy_above_hull_meV_per_atom": 31, "magnetic_order": "ferromagnetic", "kind_of_order_is_decided_in_this_method": false}, "notes_on_the_results": {"notes": ["The plasma frequency is 3.84 eV along a, 2.45 along c and 2.01 along b, with a root mean square of 2.87.", "The resistivity times λ is 15.6 × 10⁻¹⁶ Ω m² along a, 31.4 along c and 42.0 along b, with a harmonic mean of 25.1.", "The mean plasma frequency is 2.38 eV for the majority spin and 1.60 eV for the minority spin, which add in squares. In these sums the two spins have 0.31 and 0.21 states per eV and atom, with root-mean-square velocities of 4.21 and 3.46 × 10⁵ m/s. With one relaxation time, the current's spin polarisation is 38%, in favour of the majority spin.", "The remaining notes are on the crystal's structure and ground state.", "The magnetic order is undecided, since a rougher run with opposed spins, which are slight within the atomic spheres, ended near or below parallel spins and wasn't followed up. DFT often gives a metal weak moments that the real one lacks, so this one's may not be real."]}, "run_times": {"this_property": ["r²SCAN single point with band energies, 3 runs (4 atoms, 2,160 k-points, spin-polarised): from 24 s (bands at 347 k-points) to 31 s (bands at 320 k-points) on 16 vCPUs (AMD EPYC), summing to 86 s.", "BoltzTraP2, band interpolation and Boltzmann transport, 2 runs (4 atoms, 6 bands): 5 s (150 irreducible k-points) and 5 s (347 irreducible k-points) on 4 vCPUs (AMD EPYC).", "Together these used 24 vCPU-minutes."]}}